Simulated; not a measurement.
{"formula": "NaSCN·2H2O", "space_group": "C2/c", "property": "refractive index and optical absorption", "method": {"name": "r²SCAN+rVV10 by independent particles, moved to HSE06's gap, without excitons, local fields, phonons or spin–orbit coupling", "program": "dft", "known_error": "In our tests on 54 crystals with direct gaps over 1.2 eV, it missed the refractive index measured below the gap by 3% on average, while Abbe numbers were about a quarter too high, and absorption near the edge was often only half the measured."}, "notes": ["Local fields would lower the index and the absorption most for light polarised perpendicular to its chains.", "The remaining notes are on the crystal's structure and ground state.", "The gap in r²SCAN+rVV10 is typically 20 to 30% too narrow, by our tests."], "values": {"refractive_index_at_long_wavelengths": 1.67, "electronic_permittivity": 2.78, "refractive_index_at_589_nm": 1.7, "refractive_index_at_589_nm_by_polarisation": {"along b": 1.55, "nearly perpendicular to the ab plane": 1.55, "at 9° from a": 1.96}, "birefringence_at_long_wavelengths": 0.37, "birefringence_at_589_nm": 0.41, "abbe_number": 30, "onset_of_direct_absorption_at_1_per_μm_eV": 5.57, "onset_above_band_gap_eV": 0.27, "onset_of_direct_absorption_at_10_per_μm_eV": 5.84, "direct_absorption_at_589_nm_per_μm": 0, "efficiency_of_an_ideal_solar_cell_0.5_μm_thick_by_direct_absorption_percent": 0.0}, "structure": {"cell": {"a": 11.972, "b": 13.67, "c": 6.222, "beta": 110.73}, "sites": [["Na", "4e", 0, 0.0661, 0.25], ["Na", "4e", 0, 0.8033, 0.25], ["C", "8f", 0.2252, 0.0727, 0.7051], ["O", "8f", 0.1154, 0.1875, 0.1507], ["O", "8f", 0.1361, 0.3303, 0.7426], ["N", "8f", 0.1224, 0.0657, 0.6701], ["H", "8f", 0.1164, 0.255, 0.2019], ["H", "8f", 0.1238, 0.3776, 0.8492], ["H", "8f", 0.1243, 0.3676, 0.6026], ["H", "8f", 0.1996, 0.1756, 0.1743], ["S", "8f", 0.1312, 0.4204, 0.2418]], "relaxed_in": "r²SCAN+rVV10", "starting_structure": "a measured one from the Crystallography Open Database"}, "ground_state": {"method": "r²SCAN+rVV10", "program": "dft", "energy_above_hull_meV_per_atom": 89, "magnetic_order": "none"}, "notes_on_the_results": {"notes": ["Every transition is moved up by 0.79 eV, which makes the least direct gap 5.37 eV, as in HSE06. The band gap in HSE06 is 5.30 eV, and without phonons nothing is absorbed between the two.", "The transition across r²SCAN+rVV10's least direct gap, at Γ, is forbidden or nearly so: its Kane energy 2|p|²/m is under 0.01 eV. The first transition at that point whose mean Kane energy is 1 eV or more lies 0.88 eV higher.", "Some polarisation reaches 1 per μm at 5.43 eV, and at 5.77 eV all of them do, a spread of 0.33 eV. The first polarisation lies at 7° from c and the last along b, 90° apart.", "Up to 12 eV, the mean ε₂, smoothed, has 5 peaks, of which the lowest in energy and the most prominent are 8.2 at 6.3 eV, 4.8 at 7.1 eV, 2.1 at 9.7 eV and 2.2 at 10.3 eV.", "The onsets share the error of HSE06's gap. In our tests on crystals other than halides to which it gave 4 to 6 eV, HSE06 missed 14 measured band gaps by 0.4 eV on average, nearly always too narrow, and 28 edges of absorption by as much, either way."]}, "run_times": {"this_property": ["HSE06 single point with band energies (40 atoms, 12 k-points, bands at 5 k-points): 36 s on 16 vCPUs (AMD EPYC).", "r²SCAN+rVV10 single point with independent-particle optics, 2 runs (40 atoms, 36 k-points): 25 s (1 k-point for the optics, 70 empty bands) and 4.0 min (108 empty bands) on 16 vCPUs (AMD EPYC).", "Together these used 81 vCPU-minutes."]}}